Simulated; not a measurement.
{"formula": "ZrNi2Ga3", "space_group": "P6/mmm", "property": "electric field gradients and quadrupole couplings", "method": {"name": "r²SCAN", "program": "our DFT code", "known_error": "In our tests on 74 crystals, 83 quadrupole couplings of various elements lay typically 10% from the measured ones, and within 25% four times in five, though small ones can be far off."}, "notes": ["The gradients are for atoms at rest. Vzz is the tensor's principal value of largest size. A coupling is the size of eQVzz/h, for the isotope's tabulated quadrupole moment Q (Stone, IAEA, INDC(NDS)-0833, 2021).", "The gradient at Ni is less sure than the known error says. In our repeats of gradients over 0.3 × 10²¹ V/m² that passed our other checks, our DFT code's and VASP's sizes differed by over a quarter at 17 of 48 sites of Ni and 12 of 44 of Ir, against 4% of all others."], "caution": "Some of these results are doubtful; see the notes after them.", "structure": {"cell": {"a": 5.046, "c": 3.911}, "sites": [["Zr", "1a", 0, 0, 0], ["Ni", "2c", "1/3", "2/3", 0], ["Ga", "3g", 0.5, 0, 0.5]], "relaxed_in": "r²SCAN", "starting_structure": "a calculated one from the Alexandria database"}, "values": {"sites": {"Zr": {"Vzz_1e21_V_per_m2": 7.11, "asymmetry": 0.0, "isotope": "91Zr", "quadrupole_coupling_size_MHz": 30.2, "highest_NQR_line_MHz": 9.07}, "Ni": {"Vzz_1e21_V_per_m2": -0.61, "asymmetry": 0.0, "isotope": "61Ni", "quadrupole_coupling_size_MHz": 2.39, "highest_NQR_line_MHz": 1.2}, "Ga": {"Vzz_1e21_V_per_m2": -6.73, "asymmetry": 0.35, "Vzz_axis": "along c", "isotope": "69Ga", "quadrupole_coupling_size_MHz": 27.8, "highest_NQR_line_MHz": 14.2}}}, "ground_state": {"method": "r²SCAN", "program": "our DFT code", "energy_above_hull_meV_per_atom": 54, "magnetic_order": "none"}, "notes_on_the_results": {"notes": ["By Löwdin's projections, Ga's p orbital along the axis of Vzz holds 1.00 electrons, and the two across it 0.79 each on average. These counts move charge from anions to cations, so they compare only between sites with like neighbours, and to about 0.03 electron. In our tests such counts followed large changes of a gradient, but not always those of about 10%.", "At Zr and Ni, a coarser mesh of k-points may change the gradient by up to a quarter, or by 0.04 × 10²¹ V/m² where it is small."]}, "run_times": {"this_property": ["Our DFT code, r²SCAN single point with electric field gradients, 2 runs (6 atoms): 21 s (2,704 k-points) and 32 s (5,376 k-points) on 4 vCPUs (AMD EPYC).", "Our DFT code, r²SCAN single point (6 atoms, 1,300 k-points): 12 s on 4 vCPUs (AMD EPYC).", "Together these used 4.3 vCPU-minutes."]}}